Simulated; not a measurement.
{"formula": "Rb2Tl3InBr6", "space_group": "C2/m", "property": "electric field gradients and quadrupole couplings", "method": {"name": "r²SCAN+rVV10", "program": "dft", "known_error": "In our tests on 74 crystals, 83 quadrupole couplings of various elements lay typically 10% from the measured ones, and within 25% four times in five, though small ones can be far off."}, "notes": ["The gradients are for atoms at rest. Vzz is the tensor's principal value of largest size. A coupling is the size of eQVzz/h, for the isotope's tabulated quadrupole moment Q (Stone, IAEA, INDC(NDS)-0833, 2021). A site's number counts its element's sites in the structure's order.", "Spin–orbit coupling is left out, which can move the gradients at and beside Tl and In. In our tests it moved some heavy elements' by next to nothing, and Bi's in Bi₂Se₃ by over half.", "We haven't compared a gradient at Tl1 and Tl2 with measurement, so the known error doesn't cover it.", "The remaining notes are on the crystal's structure and ground state.", "Without spin–orbit coupling, the gap in r²SCAN+rVV10 of a halide of Tl or Pb is typically about 10% too narrow.", "With spin–orbit coupling a gap in r²SCAN+rVV10 is usually too narrow, so it needn't be nearer the real one than the gap without."], "values": {"sites": {"Rb": {"Vzz_1e21_V_per_m2": -0.39, "asymmetry": 0.35, "isotope": "87Rb", "quadrupole_coupling_size_MHz": 1.25, "highest_NQR_line_MHz": 0.635}, "Tl1": {"Vzz_1e21_V_per_m2": -1.12, "asymmetry": 0.1}, "Tl2": {"Vzz_1e21_V_per_m2": -0.6, "asymmetry": 0.32}, "In": {"Vzz_1e21_V_per_m2": -0.81, "asymmetry": 0.2, "isotope": "115In", "quadrupole_coupling_size_MHz": 15.1, "highest_NQR_line_MHz": 2.5}, "Br1": {"Vzz_1e21_V_per_m2": 3.5, "asymmetry": 0.04, "Vzz_axis": "along its bonds to In and Tl", "isotope": "79Br", "quadrupole_coupling_size_MHz": 26.1, "highest_NQR_line_MHz": 13.1}, "Br2": {"Vzz_1e21_V_per_m2": 0.25, "asymmetry": 0.73, "Vzz_axis": "along its bonds to Rb and Tl", "isotope": "79Br", "quadrupole_coupling_size_MHz": 1.88, "highest_NQR_line_MHz": 1.02}, "Br3": {"Vzz_1e21_V_per_m2": -3.56, "asymmetry": 0.01, "Vzz_axis": "along its bonds to Rb and Tl", "isotope": "79Br", "quadrupole_coupling_size_MHz": 26.5, "highest_NQR_line_MHz": 13.3}}}, "structure": {"cell": {"a": 20.576, "b": 4.722, "c": 9.442, "beta": 103.38}, "sites": [["Rb", "4i", 0.3349, 0, 0.1698], ["Tl", "2a", 0, 0, 0], ["Tl", "4i", 0.3322, 0, 0.6663], ["In", "2c", 0, 0, 0.5], ["Br", "4i", 0.1644, 0, 0.5763], ["Br", "4i", 0.1653, 0, 0.0861], ["Br", "4i", 0.4971, 0, 0.7469]], "relaxed_in": "r²SCAN+rVV10", "starting_structure": "a calculated one from the Alexandria database"}, "ground_state": {"method": "r²SCAN+rVV10", "program": "dft", "energy_above_hull_meV_per_atom": 38, "magnetic_order": "none"}, "notes_on_the_results": {"notes": ["By Löwdin's projections, Br1's p orbital along the axis of Vzz holds 1.79 electrons, and the two across it 1.85 each on average; Br2's p orbital along the axis of Vzz holds 1.86 electrons, and the two across it 1.86 each on average; Br3's p orbital along the axis of Vzz holds 1.85 electrons, and the two across it 1.79 each on average. These counts move charge from anions to cations, so they compare only between sites with like neighbours, and to about 0.03 electron. In our tests an imbalance of under 0.2 electron followed the gradient poorly."]}, "run_times": {"this_property": ["r²SCAN+rVV10 single point with electric field gradients (12 atoms, 96 k-points): 13 s on 16 vCPUs (Intel Xeon).", "r²SCAN+rVV10 single point (12 atoms, 96 k-points): 12 s on 16 vCPUs (AMD EPYC).", "Together these used 6.7 vCPU-minutes."]}}